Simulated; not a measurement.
{"formula": "Sr2Au12Zn5", "space_group": "R-3m", "property": "Bader charges", "method": {"name": "r²SCAN, with Bader's analysis of the density", "program": "our DFT code", "known_error": "In our tests on over 100 crystals, our DFT code's and VASP's mean charges of an element differed by 0.01 e in the median, and by about 0.3 e at most, in perchlorates, where our DFT code's match a calculation with all the electrons."}, "notes": ["Sites are numbered by element in the order of the structure's list, and are given only where an element's atoms differ by 0.05 e or more.", "A Bader charge is not an oxidation state: in a salt it's usually smaller, and in an alloy it also counts how the atoms share the space.", "Our own script averages the atoms' charges, and gives any maximum of the density on a bond between two like atoms of a non-metal or metalloid to those atoms.", "Electrons between the atoms, as in an electride, count as an atom's unless the density has a maximum there.", "The values leave out spin–orbit coupling."], "structure": {"cell": {"a": 9.444, "c": 13.942}, "sites": [["Sr", "6c", 0, 0, 0.352], ["Au", "18f", 0.3022, 0, 0], ["Au", "18h", 0.1543, 0.8457, 0.1811], ["Zn", "6c", 0, 0, 0.0958], ["Zn", "9d", 0.5, 0, 0.5]], "relaxed_in": "r²SCAN", "starting_structure": "a calculated one from the Alexandria database"}, "values": {"mean_charges_e": {"Sr": 1.49, "Au": -0.45, "Zn": 0.49}, "charges_of_unlike_sites_e": {"Au1": -0.41, "Au2": -0.5, "Zn1": 0.37, "Zn2": 0.57}, "mean_basin_volumes_Å3": {"Sr": 18.5, "Au": 21.5, "Zn": 12.8}}, "ground_state": {"method": "r²SCAN", "program": "our DFT code", "energy_above_hull_meV_per_atom": 33, "magnetic_order": "none"}, "run_times": {"this_property": ["Our DFT code, r²SCAN single point with Bader charges (19 atoms, 7×7×7 k-mesh): 35 s on 16 vCPUs (Intel Xeon)."]}}